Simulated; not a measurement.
{"series": "on hydroxylated α-Al₂O₃(0001), with 15.3 bridging OH per nm²: ZrCp(NMe₂)₃ loses one NMe₂ after another, the first as it arrives from the gas", "what_changes": "the number of ligands already lost", "about": "These values are gathered from the members' own records, and the series may have further members that aren't given here. A pair of members is compared in the methods that have both. The methods disagree on it if two put it in opposite orders, each by more than any stated margin, and it's otherwise too close to tell if one is within that margin. Signs are counted likewise. A percentage is null where the mean size is within the margin. Agreement between methods doesn't show that they're right.", "quantities": [{"quantity": "the largest rise on the whole way from the reactants to the products, any desorption included, in eV", "methods_and_checks": ["Plane-wave PAW DFT on slabs in the DFT code, with no zero-point terms. A learned potential proposed the structures, r²SCAN+rVV10 converged them, and any other method is a single point on those. This sort of step missed our check against measurements. Against 4 measured apparent activation energies, of silanes with silica's OH and of water with Al–CH₃, with zero-point terms added, r²SCAN+rVV10 was off by 0.27 eV on average (31% of their mean size), and too low in 2. On the same structures the error was 0.26 eV (30%) in HSE06-D3(BJ), 0.28 eV (33%) in rev-vdW-DF2, 0.48 eV (56%) in RPBE. Of 5 differences over 0.3 eV between those cases, r²SCAN+rVV10 had the right sign in 3, and was off by 0.45 eV (55%) on average. One reference was measured in supercritical CO₂, and one is our slope through two measured rates. No barrier of a metal precursor, or on a nitride, was checked. As a rough test of energies, one molecule's ligand exchanges in r²SCAN+rVV10 released this share of a whole cycle's measured heat, which includes the film's condensation: 72% for Al₂O₃. RPBE has no dispersion term, so can put a state that dispersion binds, as it does a large adsorbed molecule, far too high. The methods' agreement is therefore also counted without it."], "members": [{"member": "0", "note": "Its own record lists a doubt.", "r²SCAN+rVV10": 1.11, "HSE06-D3(BJ)": 1.2, "rev-vdW-DF2": 1.09, "RPBE": 2.56, "ωB97M-V": 1.2}, {"member": "1", "note": "No saddle was found.", "r²SCAN+rVV10": 0.57, "HSE06-D3(BJ)": 0.49, "rev-vdW-DF2": 0.53, "RPBE": 0.0, "ωB97M-V": 0.57}], "agreement": {"margin": 0.03, "all methods but RPBE": {"on_each_member's_sign": {"agree": 2, "disagree": 0}, "on_each_pair's_order": {"agree": 1, "disagree": 0}}, "all methods": {"on_each_member's_sign": {"agree": 1, "disagree": 0, "too_close_to_tell": 1}, "on_each_pair's_order": {"agree": 1, "disagree": 0}}, "HSE06-D3(BJ) against r²SCAN+rVV10": {"on_each_member's_sign": {"agree": 2, "disagree": 0}, "on_each_pair's_order": {"agree": 1, "disagree": 0}, "mean_difference": 0.005, "mean_absolute_difference_as_percent_of_the_mean_size": 10.1, "mean_absolute_difference_in_changes_between_members_as_percent_of_their_mean_size": 31.5}, "rev-vdW-DF2 against r²SCAN+rVV10": {"on_each_member's_sign": {"agree": 2, "disagree": 0}, "on_each_pair's_order": {"agree": 1, "disagree": 0}, "mean_difference": -0.03, "mean_absolute_difference_as_percent_of_the_mean_size": 3.6, "mean_absolute_difference_in_changes_between_members_as_percent_of_their_mean_size": 3.7}, "ωB97M-V against r²SCAN+rVV10": {"on_each_member's_sign": {"agree": 2, "disagree": 0}, "on_each_pair's_order": {"agree": 1, "disagree": 0}, "mean_difference": 0.045, "mean_absolute_difference_as_percent_of_the_mean_size": 5.4, "mean_absolute_difference_in_changes_between_members_as_percent_of_their_mean_size": 16.7}, "RPBE against r²SCAN+rVV10": {"on_each_member's_sign": {"agree": 1, "disagree": 0, "too_close_to_tell": 1}, "on_each_pair's_order": {"agree": 1, "disagree": 0}, "mean_difference": 0.44, "mean_absolute_difference_as_percent_of_the_mean_size": 120.2, "mean_absolute_difference_in_changes_between_members_as_percent_of_their_mean_size": 374.1}}}, {"quantity": "the reaction energy, in eV", "methods_and_checks": ["Plane-wave PAW DFT on slabs in the DFT code, with no zero-point terms. A learned potential proposed the structures, r²SCAN+rVV10 converged them, and any other method is a single point on those. This sort of step missed our check against measurements. Against 4 measured apparent activation energies, of silanes with silica's OH and of water with Al–CH₃, with zero-point terms added, r²SCAN+rVV10 was off by 0.27 eV on average (31% of their mean size), and too low in 2. On the same structures the error was 0.26 eV (30%) in HSE06-D3(BJ), 0.28 eV (33%) in rev-vdW-DF2, 0.48 eV (56%) in RPBE. Of 5 differences over 0.3 eV between those cases, r²SCAN+rVV10 had the right sign in 3, and was off by 0.45 eV (55%) on average. One reference was measured in supercritical CO₂, and one is our slope through two measured rates. No barrier of a metal precursor, or on a nitride, was checked. As a rough test of energies, one molecule's ligand exchanges in r²SCAN+rVV10 released this share of a whole cycle's measured heat, which includes the film's condensation: 72% for Al₂O₃. RPBE has no dispersion term, so can put a state that dispersion binds, as it does a large adsorbed molecule, far too high. The methods' agreement is therefore also counted without it."], "members": [{"member": "0", "note": "Its own record lists a doubt.", "r²SCAN+rVV10": -1.34, "HSE06-D3(BJ)": -1.55, "rev-vdW-DF2": -1.09, "RPBE": 0.82, "ωB97M-V": -1.54}, {"member": "1", "r²SCAN+rVV10": 0.01, "HSE06-D3(BJ)": -0.04, "rev-vdW-DF2": -0.12, "RPBE": -1.26, "ωB97M-V": 0.07}], "agreement": {"margin": 0.03, "all methods but RPBE": {"on_each_member's_sign": {"agree": 1, "disagree": 1}, "on_each_pair's_order": {"agree": 1, "disagree": 0}}, "all methods": {"on_each_member's_sign": {"agree": 0, "disagree": 2}, "on_each_pair's_order": {"agree": 0, "disagree": 1}}, "HSE06-D3(BJ) against r²SCAN+rVV10": {"on_each_member's_sign": {"agree": 1, "disagree": 0, "too_close_to_tell": 1}, "on_each_pair's_order": {"agree": 1, "disagree": 0}, "mean_difference": -0.13, "mean_absolute_difference_as_percent_of_the_mean_size": 19.3, "mean_absolute_difference_in_changes_between_members_as_percent_of_their_mean_size": 11.9}, "rev-vdW-DF2 against r²SCAN+rVV10": {"on_each_member's_sign": {"agree": 1, "disagree": 0, "too_close_to_tell": 1}, "on_each_pair's_order": {"agree": 1, "disagree": 0}, "mean_difference": 0.06, "mean_absolute_difference_as_percent_of_the_mean_size": 28.1, "mean_absolute_difference_in_changes_between_members_as_percent_of_their_mean_size": 28.1}, "ωB97M-V against r²SCAN+rVV10": {"on_each_member's_sign": {"agree": 1, "disagree": 0, "too_close_to_tell": 1}, "on_each_pair's_order": {"agree": 1, "disagree": 0}, "mean_difference": -0.07, "mean_absolute_difference_as_percent_of_the_mean_size": 19.3, "mean_absolute_difference_in_changes_between_members_as_percent_of_their_mean_size": 19.3}, "RPBE against r²SCAN+rVV10": {"on_each_member's_sign": {"agree": 0, "disagree": 1, "too_close_to_tell": 1}, "on_each_pair's_order": {"agree": 0, "disagree": 1}, "mean_difference": 0.445, "mean_absolute_difference_as_percent_of_the_mean_size": 254.1, "mean_absolute_difference_in_changes_between_members_as_percent_of_their_mean_size": 254.1}}}]}